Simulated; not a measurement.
{"formula": "Co2Fe0.25Ti0.75Ga", "space_group": "Fm-3m", "property": "random alloy", "of": {"alloy": "Co2Fe1-xTixGa", "x": 0.75}, "method": {"name": "r²SCAN on a special quasirandom cell of 64 atoms, at 0 K and without the entropy of mixing", "program": "The DFT code, and icet 4.0 for the arrangement", "known_error": "We have no test on such alloys, and in our tests on eight alloys of two metals, the mixing energy missed the measured or fitted one by 17 meV per atom on average, and by 48 in Cu–Au."}, "notes": ["In our tests on metals, r²SCAN made strong magnets' moments 14% too large on average, and gave moments to many that have no magnetic order, which can also shift a mixing energy.", "The cell holds only 4 Fe atoms, so it is a rough stand-in for a random alloy.", "The distances are means over each shared site's 8 nearest atoms.", "r²SCAN puts the magnetic metals Cr, Fe and Co too low in energy beside many of their compounds, so one that has been made can seem unstable, most of all where that element is among its competing phases. In our tests, the formation energies of CoSb, Co₂P, Zr₂Co, HfCo₂, FeGe, FeSi and Cr₃Si lay about 0.1 to 0.2 eV per atom above measured ones, but those of Pt's alloys with Cr or Fe (CrPt₃, FePt, FePt₃ and Fe₃Pt) lay about as far below."], "caution": "Some of these results are doubtful; see the notes after them.", "values": {"mixing_energy_meV_per_atom": 24.9, "interaction_parameter_eV_per_shared_site": 0.532, "formation_energy_eV_per_atom": -0.42, "net_spin_moment_μB_per_atom": 0.51, "mean_sizes_of_spin_moments_in_atomic_spheres_μB": {"Co": 0.95, "Ti": 0.34, "Fe": 2.98}, "density_g_per_cm3": 8.23, "volume_Å3_per_atom": 11.97, "volume_above_vegards_law_percent": -0.9, "mean_nearest_neighbour_distances_Å": {"Co–Fe": 2.47, "Co–Ti": 2.51}}, "structure": {"cell": {"a": 5.764}, "sites": [["Co", "8c", 0.25, 0.25, 0.25], [{"Fe": 0.25, "Ti": 0.75}, "4a", 0, 0, 0], ["Ga", "4b", 0.5, 0.5, 0.5]], "relaxed_in": "r²SCAN", "starting_structure": "one between the relaxed Co2FeGa and Co2TiGa, both begun in the structure of Co2FeGa, which is a measured one from the Crystallography Open Database"}, "ground_state": {"method": "r²SCAN", "program": "dft", "energy_above_hull_meV_per_atom": 25}, "notes_on_the_results": {"notes": ["Those differ slightly, which adds to the error of any difference between the runs, and can by itself fail a check.", "The mixing energy takes the end members on their usual meshes, and would be 25.3 meV per atom with them on the cell's own k-points. In our tests on small cells of metals, the k-points left errors of up to 4 meV per atom in the mixing energy.", "The cell's spins were started in the ferromagnetic order that was found for Co2FeGa. Another cell, which was started in Co2TiGa's order, gave a mixing energy of 42.7 meV per atom, at x = 0.75. No other start was tried, so a lower state may exist, and a real alloy's spins may be disordered. The mixing energy is taken from each end member's own lowest state, which for Co2TiGa is antiferromagnetic.", "Of its spins, 12 of the 12 on Ti ended against the net moment, and none had turned over.", "The structure is the supercell's average, in Co2FeGa's symmetry, and the atoms lie up to 0.05 Å from its sites. A learned potential took the relaxation's first steps, and DFT finished it.", "The formation energy is relative to ferromagnetic fcc Co (lower in r²SCAN than its usual form), ω-Ti (lower in r²SCAN than its usual form), ferromagnetic bcc Fe and α-Ga."]}, "run_times": {"this_property": ["r²SCAN single point, 10 runs: from 4 s (4 atoms, 1,024 k-points, light settings) to 37 s (16 atoms, 490 k-points, spin-polarised) on 4 vCPUs, summing to 2.6 min.", "r²SCAN relaxation, 6 runs (spin-polarised): from 8 s (4 atoms, 9×9×9 k-mesh, 4 steps) to 40 s (16 atoms, 210 k-points, 7 steps) on 4 vCPUs, summing to 2.1 min.", "r²SCAN single point, 4 runs (spin-polarised): from 6 s (4 atoms, 6×6×6 k-mesh) to 2.4 min (8 atoms, 512 k-points, light settings) on 4 vCPUs, summing to 3.4 min.", "r²SCAN single point with band energies, 2 runs (4 atoms, 17×17×17 k-mesh, spin-polarised): 12 s (bands at 5 k-points) and 13 s (bands at 145 k-points) on 4 vCPUs.", "The learned potential PET-OMat, first guess at the structure, which DFT may not use (4 atoms): 9 s on 4 vCPUs (AMD EPYC).", "r²SCAN relaxation (4 atoms, 9×9×9 k-mesh, spin-polarised, 4 steps): 11 s on 4 vCPUs (AMD EPYC).", "r²SCAN relaxation, 4 runs (spin-polarised): from 8 s (4 atoms, 16×16×16 k-mesh, 4 steps) to 11 min (64 atoms, 4×4×4 k-mesh, 4 steps) on 16 vCPUs (AMD EPYC), summing to 22 min.", "r²SCAN single point, 13 runs: from 5 s (4 atoms, 1,024 k-points, light settings) to 31 s (8 atoms, 864 k-points, spin-polarised) on 4 vCPUs (AMD EPYC), summing to 3.0 min.", "r²SCAN single point, 2 runs (64 atoms, 5×5×5 k-mesh, spin-polarised): 8.2 to 9.4 min each on 16 vCPUs (AMD EPYC).", "r²SCAN single point with band energies (8 atoms, 864 k-points, bands at 207 k-points, spin-polarised): 19 s on 16 vCPUs (AMD EPYC).", "The learned potential PET-OMat, relaxations of the shaken end members, with the choice of their supercell, 2 runs (64 atoms): 18 s each on 4 vCPUs (AMD EPYC).", "icet and the learned potential PET-OMat, search for a special quasirandom structure, and its relaxation to start DFT from, 2 runs (64 atoms): 18 to 19 s each on 4 vCPUs (AMD EPYC).", "Together these used 12 vCPU-hours.", "Its runs, timed or not, include those on its pure end members."]}}